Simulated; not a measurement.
{"formula": "Zr4NbNi4P4", "space_group": "I4/m", "property": "orbital make-up of the electronic states", "method": {"name": "r²SCAN, with Löwdin's projections of the states", "program": "our DFT code", "known_error": "In our tests on 61 crystals, our DFT code and VASP agreed within 0.05 eV on a centre and 1 point on a share nine times in ten, but another choice of orbitals often changes a share by 10 to 60% of itself, and typically moves a centre by 0.1 eV, or by 0.3 for an early metal's d and 0.7 for a metal's p."}, "notes": ["Our DFT code projects the states on free atoms' orbitals, made orthogonal by Löwdin's method, and our own script averages over energy, so counts and shares are approximate.", "A shell's centre is the mean energy of the middle 80% of its filled states, over all its element's atoms, and its marks are the means around their 10% and 90% points. Its count includes its share of the bonds, so a formally empty shell has one too.", "Energies are from the Fermi level, and states are counted down to −12 eV, or −17 for Zr 4d, Nb 4d and P 3p. A shell may have gaps between its marks, so its centre is a mean and needn't be a level. Weight in a distant band can pull a mark far out, and the centre too.", "Densities of states are of both spins, and are converged to about 5%, except beside narrow peaks and in dips. Those at the Fermi level are averaged over about 0.1 eV, so beside a steep edge they take in its tail.", "The rest of the states lies in shells that aren't named, such as most elements' outer s, or in no orbital, as between the atoms. Most metals' empty p shells aren't projected on, so their neighbours' counts and shares take in part of that weight."], "values": {"filled_shells": {"Zr 4d": {"electrons_per_atom": 3.2, "centre_eV": -2.71, "lower_mark_eV": -7.5, "upper_mark_eV": -0.5}, "Nb 4d": {"electrons_per_atom": 4.4, "centre_eV": -1.88, "lower_mark_eV": -5.5, "upper_mark_eV": -0.5}, "Ni 3d": {"electrons_per_atom": 8.9, "centre_eV": -2.19, "lower_mark_eV": -4.2, "upper_mark_eV": -0.8}, "P 3p": {"electrons_per_atom": 3.8, "centre_eV": -4.79, "lower_mark_eV": -6.5, "upper_mark_eV": -2.0}}, "states_at_the_fermi_level_per_eV_per_atom": 0.66, "mean_states_per_eV_per_atom_in_ranges_from_the_fermi_level": {"−1.5 to 0 eV": 0.87, "−0.3 to 0 eV": 0.62, "0 to 0.3 eV": 0.54, "0 to 1.5 eV": 0.38}, "shares_at_the_fermi_level_percent": {"Ni 3d": 39, "Zr 4d": 38, "P 3p": 9, "Nb 4d": 7, "the rest": 7}, "states_at_the_fermi_level_per_eV_per_atom_of_its_element": {"Zr 4d": 0.81, "Nb 4d": 0.62, "Ni 3d": 0.83, "P 3p": 0.2}}, "structure": {"cell": {"a": 10.179, "c": 3.636}, "sites": [["Zr", "8h", 0.3011, 0.3717, 0], ["Nb", "2a", 0, 0, 0], ["Ni", "8h", 0.1083, 0.5799, 0], ["P", "8h", 0.0559, 0.2617, 0]], "relaxed_in": "r²SCAN", "starting_structure": "a calculated one, made by putting other elements into a structure from the Materials Project or the Crystallography Open Database and relaxing it with the learned potential PET-OMat"}, "ground_state": {"method": "r²SCAN", "program": "our DFT code", "energy_above_hull_meV_per_atom": 42, "magnetic_order": "none"}, "notes_on_the_results": {"notes": ["Within 1.5 eV of the Fermi level the density of states, per eV and atom and averaged over about 0.1 eV, is highest (1.30) at −1.15 eV. Within 1.5 eV of the Fermi level it is lowest (0.23) at +0.95 eV."]}, "run_times": {"this_property": ["Our DFT code, r²SCAN single point with density of states (13 atoms, 10×10×10 k-mesh, 19×19×19 k-mesh for the density of states): 81 s on 16 vCPUs (AMD EPYC)."]}}